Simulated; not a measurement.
{"formula": "La3Cu2", "space_group": "P4/mbm", "property": "electric field gradients and quadrupole couplings", "method": {"name": "r²SCAN", "program": "dft", "known_error": "In our tests on 74 crystals, 83 quadrupole couplings of various elements lay typically 10% from the measured ones, and within 25% four times in five, though small ones can be far off."}, "notes": ["The gradients are for atoms at rest. Vzz is the tensor's principal value of largest size. A coupling is the size of eQVzz/h, for the isotope's tabulated quadrupole moment Q (Stone, IAEA, INDC(NDS)-0833, 2021). A site's number counts its element's sites in the structure's order."], "caution": "Some of these results are doubtful; see the notes after them.", "values": {"sites": {"La1": {"Vzz_1e21_V_per_m2": 5.34, "asymmetry": 0.0, "isotope": "139La", "quadrupole_coupling_size_MHz": 26.6, "highest_NQR_line_MHz": 5.7}, "La2": {"Vzz_1e21_V_per_m2": 9.32, "asymmetry": 0.72, "isotope": "139La", "quadrupole_coupling_size_MHz": 46.4, "highest_NQR_line_MHz": 9.4}, "Cu": {"Vzz_1e21_V_per_m2": -4.35, "asymmetry": 0.73, "Vzz_axis": "at right angles to c (towards a neighbouring Cu)", "isotope": "63Cu", "quadrupole_coupling_size_MHz": 23.1, "highest_NQR_line_MHz": 12.5}}}, "structure": {"cell": {"a": 8.282, "c": 3.922}, "sites": [["La", "2a", 0, 0, 0], ["La", "4h", 0.163, 0.663, 0.5], ["Cu", "4g", 0.384, 0.884, 0]], "relaxed_in": "r²SCAN", "starting_structure": "a guess, made by putting other elements into a known structure and scaling its cell"}, "ground_state": {"method": "r²SCAN", "program": "dft", "energy_above_hull_meV_per_atom": 59, "magnetic_order": "none"}, "notes_on_the_results": {"notes": ["By Löwdin's projections, Cu's d orbitals hold 9.69 electrons, and dxy + dx²−y² − (dxz + dyz)/2 − dz² is 0.00, with z along the axis of Vzz. These counts move charge from anions to cations, so they compare only between sites with like neighbours, and to about 0.03 electron. A positive imbalance makes Vzz more positive, but uneven p orbitals, which aren't counted, often outweigh it.", "At La1 and La2, a coarser mesh of k-points may change the gradient by up to a quarter, or by 0.04 × 10²¹ V/m² where it is small.", "The remaining notes are on the crystal's structure and ground state.", "Started from a learned potential's guess instead, DFT relaxes the crystal into another form, with space group P4/mbm and 26.73 Å³ per atom, which is 16 meV per atom lower.", "Another structure of this formula, one from Alexandria in space group I4/mmm, lies 17 meV per atom below the crystal."]}, "run_times": {"this_property": ["r²SCAN single point with electric field gradients, 2 runs (10 atoms): 8 s (704 k-points) and 43 s (1,400 k-points) on 16 vCPUs.", "r²SCAN single point (10 atoms, 350 k-points): 66 s on 4 vCPUs (Intel Xeon).", "Together these used 18 vCPU-minutes."]}}